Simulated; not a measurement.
{"formula": "Sr2ScPd7P3", "space_group": "I-4m2", "property": "phonon-limited electrical resistivity", "method": {"name": "Harmonic phonons and their coupling to the electrons by linear response in r²SCAN, without spin–orbit coupling, and then the Boltzmann equation, whose result our own script scales to the converged plasma energy", "program": "dft", "known_error": "In our tests it gave 0.35 to 1.6 times the measured resistivities of 37 compounds, and typically 0.85 times."}, "notes": ["The mesh of phonons stands for a supercell 12 Å wide. The electrons' smearing of 0.4 eV, with which the phonons were calculated, can hide a weak charge-density wave. For the sums over the Fermi surface, the phonons and their coupling were interpolated onto a much denser mesh.", "The resistivity that is given without an axis is the inverse of the conductivity's mean over directions, the mean free path is a mean too, and the plasma energy a root mean square.", "In our tests on 20 superconductors, λ in r²SCAN was typically 1.5 times the value inferred from experiment."], "caution": "Some of these results are doubtful; see the notes after them.", "values": {"resistivity_300K_microohm_cm": 39, "resistivity_by_axis_300K_microohm_cm": {"a": 28, "c": 220}, "resistivity_rise_300K_percent_per_K": 0.37, "resistivity_77K_microohm_cm": 6.3, "resistivity_of_8nm_wire_along_best_of_three_axes_300K_microohm_cm": 36, "current_weighted_mean_free_path_300K_nm": 6.7, "drude_lifetime_300K_fs": 13, "electronic_thermal_conductivity_by_wiedemann_franz_300K_W_per_m_K": 19, "plasma_energy_eV": 3.1, "plasma_energy_by_axis_eV": {"a": 3.7, "c": 1.2}, "root_mean_square_fermi_speed_1e6_m_per_s": 0.43, "states_of_both_spins_at_fermi_level_per_eV_per_atom": 0.35, "electron_phonon_coupling_lambda": 0.3, "transport_electron_phonon_coupling": 0.33, "phonon_energy_below_which_half_of_the_transport_coupling_lies_meV": 14, "phonon_energy_below_which_half_of_the_resistivity_at_77K_lies_meV": 12}, "structure": {"cell": {"a": 4.159, "c": 26.859}, "sites": [["Sr", "4e", 0, 0, 0.1648], ["Sc", "2a", 0, 0, 0], ["Pd", "2b", 0, 0, 0.5], ["Pd", "4e", 0, 0, 0.2916], ["Pd", "4f", 0, 0.5, 0.0701], ["Pd", "4f", 0, 0.5, 0.5712], ["P", "2c", 0, 0.5, 0.25], ["P", "4e", 0, 0, 0.3815]], "relaxed_in": "r²SCAN", "starting_structure": "a calculated one, made by putting other elements into a structure from the Materials Project or the Crystallography Open Database and relaxing it with the learned potential PET-OMat"}, "ground_state": {"method": "r²SCAN", "program": "dft", "energy_above_hull_meV_per_atom": 15, "magnetic_order": "none"}, "notes_on_the_results": {"notes": ["In μΩ cm, the resistivity is 1207 times the transport coupling, λ_tr, over the square of the plasma energy in eV, times 0.95 for how fully 300 K excites the phonons, and times 0.97 for the rest: the current favours the states that scatter least, and the bands change within kT of the Fermi level. The rise with temperature and the value at 77 K are by Ziman's formula, which at 77 K lay 10 to 80% above the full Boltzmann equation in our tests.", "The wire is a square one along b, the best of three directions at right angles, whose walls scatter every electron diffusely. Wires in other directions may differ: in our two tests on cubic metals, they gave up to 7% more in NiAl, and about twice as much in ReO₃.", "The mean free path isn't scaled to the converged plasma energy, and its convergence with the mesh for the Fermi surface wasn't checked. With an eighth of the points on the mesh for the Fermi surface, the resistivity comes out within 1%, and the wire's differs by under 1%. The full mesh's density of states is within 3% of the converged one. The phonons' own mesh wasn't refined. The phonons were calculated directly at none of the wavevectors that would double the primitive cell, so an instability there could be missed."]}, "run_times": {"this_property": ["r²SCAN single point, 2 runs (13 atoms): 12 s (49 k-points) and 42 s (400 k-points) on 4 vCPUs (Intel Xeon).", "r²SCAN relaxation (13 atoms, 243 k-points, 3 steps): 7 s on 16 vCPUs (AMD EPYC).", "r²SCAN DFPT electron–phonon coupling with its ground state, Boltzmann resistivity and Eliashberg equations (13 atoms, 243 k-points, 9-point q-mesh, 4,608-point fine k- and q-mesh): 73 min on 60 vCPUs (Intel Xeon).", "Together these used 73 vCPU-hours."]}}